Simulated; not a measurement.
{"formula": "Sr3(SeO3)2I2", "space_group": "C2", "property": "refractive index and optical absorption", "method": {"name": "r²SCAN by independent particles, moved to HSE06's gap, without excitons, local fields, phonons or spin–orbit coupling", "program": "dft", "known_error": "In our tests on 54 crystals with direct gaps over 1.2 eV, it missed the refractive index measured below the gap by 3% on average, while Abbe numbers were about a quarter too high, and absorption near the edge was often only half the measured."}, "notes": ["If p, d or f levels of I form a band edge, spin–orbit coupling mixes them, which can brighten a weak or forbidden transition, though not one that parity forbids.", "Coordinates of k are in the reciprocal axes of the conventional cell.", "The remaining notes are on the crystal's structure and ground state.", "The gap in r²SCAN is typically 20 to 30% too narrow, by our tests.", "With spin–orbit coupling a gap in r²SCAN is usually too narrow, so it needn't be nearer the real one than the gap without."], "caution": "Some of these results are doubtful; see the notes after them.", "values": {"refractive_index_at_long_wavelengths": 1.87, "electronic_permittivity": 3.49, "refractive_index_at_589_nm": 1.91, "refractive_index_at_589_nm_by_polarisation": {"at 16° from c": 1.86, "along b": 1.92, "at 20° from a": 1.94}, "birefringence_at_long_wavelengths": 0.083, "birefringence_at_589_nm": 0.088, "abbe_number": 32, "onset_of_direct_absorption_at_1_per_μm_eV": 5.31, "onset_above_band_gap_eV": 0.13, "onset_of_direct_absorption_at_10_per_μm_eV": 5.41, "direct_absorption_at_589_nm_per_μm": 0, "efficiency_of_an_ideal_solar_cell_0.5_μm_thick_by_direct_absorption_percent": 0.0}, "structure": {"cell": {"a": 13.251, "b": 5.703, "c": 7.424, "beta": 94.01}, "sites": [["Sr", "2a", 0, 0, 0], ["Sr", "4c", 0.2114, 0.5476, 0.1864], ["Se", "4c", 0.0959, 0.5458, 0.7633], ["I", "4c", 0.1445, 0.0592, 0.3994], ["O", "4c", 0.0247, 0.5938, 0.1939], ["O", "4c", 0.1328, 0.3082, 0.8966], ["O", "4c", 0.153, 0.7674, 0.895]], "relaxed_in": "r²SCAN", "starting_structure": "a guess, made by putting other elements into another crystal's structure, and relaxing or resizing it with learned potentials"}, "ground_state": {"method": "r²SCAN", "program": "dft", "energy_above_hull_meV_per_atom": 0, "magnetic_order": "none"}, "notes_on_the_results": {"notes": ["Every transition is moved up by 0.72 eV, which makes the least direct gap 5.31 eV, as in HSE06. The band gap in HSE06 is 5.18 eV, and without phonons nothing is absorbed between the two.", "The transition across r²SCAN's least direct gap, at a point near k = (0, 0.26, 0), is weak: its Kane energy 2|p|²/m is 0.30 eV, as a mean over polarisations. The first transition at that point whose mean Kane energy is 1 eV or more lies 1.36 eV higher.", "The polarisations' onsets lie close together: their spread, from where one reaches 1 per μm to where all do, is 0.07 eV.", "Up to 12 eV, the mean ε₂, smoothed by 0.1 eV, has peaks of 4.5 at 7.1 eV, 5.2 at 8.4 eV and 3.9 at 11.0 eV.", "Spin–orbit coupling, which is left out, narrows the least direct gap by 0.16 eV, and may move the onsets by as much.", "The onsets share the error of HSE06's gap. In our tests on crystals other than halides to which it gave 4 to 6 eV, HSE06 missed 14 measured band gaps by 0.4 eV on average, nearly always too narrow, and 28 edges of absorption by as much, either way."]}, "run_times": {"this_property": ["HSE06 single point with band energies (13 atoms, 30 k-points, bands at 8 k-points): 23 s on 16 vCPUs (AMD EPYC).", "r²SCAN single point with independent-particle optics (13 atoms, 60 k-points, 30-point k-mesh for the optics, 135 bands, k·p interpolation between the k-points): 4.1 min on 4 vCPUs (Intel Xeon).", "r²SCAN single point with independent-particle optics (13 atoms, 60 k-points, 1 k-point for the optics, 46 empty bands): 69 s on 4 vCPUs (Intel Xeon).", "Together these used 27 vCPU-minutes."]}}